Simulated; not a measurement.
{"formula": "PaPt6In", "space_group": "P4/mmm", "property": "electric field gradients and quadrupole couplings", "method": {"name": "r²SCAN", "program": "dft", "known_error": "In our tests on 74 crystals, 83 quadrupole couplings of various elements lay typically 10% from the measured ones, and within 25% four times in five, though small ones can be far off."}, "notes": ["The gradients are for atoms at rest. Vzz is the tensor's principal value of largest size. A coupling is the size of eQVzz/h, for the isotope's tabulated quadrupole moment Q (Stone, IAEA, INDC(NDS)-0833, 2021). A site's number counts its element's sites in the structure's order.", "Spin–orbit coupling is left out, which can move the gradients at and beside Pa, Pt and In. In our tests it moved some heavy elements' by next to nothing, and Bi's in Bi₂Se₃ by over half.", "The remaining notes are on the crystal's structure and ground state.", "Few compounds of Pa have been made, so a missing competing phase is likelier than usual.", "DFT can miss strong correlation in the 5f bands of protactinium, so the real states at the Fermi level may be quite different."], "values": {"sites": {"Pa": {"Vzz_1e21_V_per_m2": null}, "Pt1": {"Vzz_1e21_V_per_m2": null}, "Pt2": {"Vzz_1e21_V_per_m2": null}, "Pt3": {"Vzz_1e21_V_per_m2": null}, "In": {"Vzz_1e21_V_per_m2": 1.1, "asymmetry": 0.0, "Vzz_axis": "along c", "isotope": "115In", "quadrupole_coupling_size_MHz": 20.5, "highest_NQR_line_MHz": 3.41}}}, "structure": {"cell": {"a": 4.099, "c": 8.123}, "sites": [["Pa", "1a", 0, 0, 0], ["Pt", "1c", 0.5, 0.5, 0], ["Pt", "1d", 0.5, 0.5, 0.5], ["Pt", "4i", 0, 0.5, 0.249], ["In", "1b", 0, 0, 0.5]], "relaxed_in": "r²SCAN", "starting_structure": "a calculated one from the Alexandria database"}, "ground_state": {"method": "r²SCAN", "program": "dft", "energy_above_hull_meV_per_atom": 0, "magnetic_order": "none"}, "notes_on_the_results": {"notes": ["In 10²¹ V/m², Vzz comes out as +4.17 (asymmetry 0.00) at Pa. That isn't given as a value, since the f shell may be partly filled, and this calculation can't be relied on for which of its orbitals are filled.", "In 10²¹ V/m², Vzz comes out as −14.1 (asymmetry 0.00) at Pt1, −14.1 (asymmetry 0.00) at Pt2 and −13.3 (asymmetry 0.17) at Pt3. That isn't given as a value, since this run lacks the harder PAW data that we use for that element.", "By Löwdin's projections, In's p orbital along the axis of Vzz holds 0.72 electrons, and the two across it 0.72 each on average. These counts move charge from anions to cations, so they compare only between sites with like neighbours, and to about 0.03 electron. In our tests an imbalance of under 0.2 electron followed the gradient poorly."]}, "run_times": {"this_property": ["r²SCAN single point with electric field gradients (8 atoms, 2,744 k-points): 41 s on 16 vCPUs (Intel Xeon).", "r²SCAN single point with electric field gradients (8 atoms, 1,352 k-points): 88 s on 4 vCPUs (Intel Xeon).", "r²SCAN single point (8 atoms, 648 k-points): 47 s on 4 vCPUs (Intel Xeon).", "Together these used 20 vCPU-minutes."]}}